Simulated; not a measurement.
{"formula": "KMn2O(HPO4)(PO4)", "space_group": "P2_1/m", "property": "band gap and magnetic moments under pressure", "method": {"name": "r²SCAN+U (U = 1.7 eV on Mn), from cells of slightly less and more volume with the shape and atoms relaxed, at 0 K", "program": "dft", "known_error": "In our tests of r²SCAN on nine mostly stiff crystals without moments, the gap's dE/d ln V was on average 1.0 eV from the measured one and its dE/dP 7 meV per GPa, though a soft crystal's error per GPa can be many times that, and those tests say nothing of a magnet's slopes."}, "notes": ["The remaining notes are on the crystal's structure and ground state.", "In our tests on oxides, the gap in r²SCAN with a U missed measured ones by 0.5 eV on average, and was about as often too wide as too narrow.", "r²SCAN+U can choose the wrong magnetic order, or give one to a crystal that really has none."], "values": {"gap_slope_with_pressure_meV_per_GPa": 20.8, "gap_slope_with_log_volume_eV": -1.68, "least_direct_gap_slope_with_log_volume_eV": -2.1, "log_moment_slope_with_log_volume": 0.2, "hydrostatic_bulk_modulus_GPa": 80.7}, "structure": {"cell": {"a": 6.253, "b": 6.911, "c": 8.85, "beta": 107.56}, "sites": [["K", "2e", 0.4472, 0.25, 0.8287], ["Mn", "2a", 0, 0, 0], ["Mn", "2e", 0.9627, 0.25, 0.2871], ["H", "2e", 0.5799, 0.25, 0.4941], ["P", "2e", 0.3895, 0.25, 0.1904], ["P", "2e", 0.9324, 0.25, 0.6543], ["O", "2e", 0.0196, 0.25, 0.5114], ["O", "2e", 0.2877, 0.25, 0.3285], ["O", "2e", 0.6433, 0.25, 0.2629], ["O", "2e", 0.6672, 0.25, 0.6059], ["O", "2e", 0.9179, 0.25, 0.0624], ["O", "4f", 0.0165, 0.0709, 0.7566], ["O", "4f", 0.3153, 0.0685, 0.0852]], "relaxed_in": "r²SCAN+U (U = 1.7 eV on Mn)", "starting_structure": "a measured one from the Crystallography Open Database"}, "ground_state": {"method": "r²SCAN+U", "program": "dft", "energy_above_hull_meV_per_atom": 0, "band_gap_eV": 0.84, "magnetic_order": "ferromagnetic"}, "notes_on_the_results": {"notes": ["With 2% less and more volume (steps of 0.02 in ln V), and the shape and atoms relaxed, in the same magnetic order, the pressure changes by +1.68 and −1.55 GPa, which is a bulk modulus of 80.7 GPa. Each 1% of volume changes a by 0.33%, b by 0.35% and c by 0.25%, and the angles too.", "The r²SCAN+U gap changes by +32 meV when squeezed and by −35 meV when stretched, so dE/d ln V is −1.68 eV and dE/dP is 20.8 meV per GPa.", "The least direct gap changes by +41 meV when squeezed and by −43 meV when stretched, so its dE/d ln V is −2.10 eV and its dE/dP is 26.0 meV per GPa.", "The integral of the spin density's size, which is 0.56 μB per atom, changes by −0.39% when squeezed and by +0.42% when stretched, so d ln m/d ln V is 0.20. The net moment doesn't change."]}, "run_times": {"this_property": ["r²SCAN+U relaxation in a fixed cell, 9 runs (30 atoms, 120 k-points, spin-polarised): from 31 s (1 step) to 1.9 min (8 steps) on 16 vCPUs (AMD EPYC), summing to 12 min.", "r²SCAN+U single point with band energies, 3 runs (30 atoms, 120 k-points, bands at 50 k-points, spin-polarised): 39 to 41 s each on 16 vCPUs (AMD EPYC), summing to 2.0 min.", "Together these used 3.7 vCPU-hours."]}}